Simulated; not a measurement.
{"formula": "Tl5Se2Br", "space_group": "I4/mcm", "property": "lattice thermal conductivity", "of": {"temperature_K": 300}, "method": {"name": "the phonons' Boltzmann equation by relaxation times, with three-phonon and isotope scattering, and wave-like tunnelling between branches, on forces from r²SCAN+rVV10", "program": "The DFT code and phono3py 4.13, with our own scripts for the force constants", "known_error": "In our tests near 300 K, some in PBEsol, crystals that were too anharmonic for this method or had imaginary modes came out at 0.3 to 4 times the measured value."}, "notes": ["The crystal is taken as perfectly ordered, and any mixing of its elements on one kind of site, as in a solid solution, would usually lower the conductivity, and greatly if their masses differ widely.", "An element's sites are numbered in the order in which the structure lists them.", "Wavevectors q are in the reciprocal axes of the conventional cell.", "The vibrations are calculated without spin–orbit coupling, which can shift them with such heavy atoms.", "The remaining notes are on the crystal's structure and ground state.", "The ground state's two gaps alone don't show whether spin–orbit coupling has inverted the bands.", "With spin–orbit coupling a gap in r²SCAN+rVV10 is usually too narrow, unless the bands are inverted, so it needn't be nearer the real one than the gap without."], "caution": "Some of these results are doubtful; see the notes after them.", "values": {"conductivity_W_per_m_K": null}, "structure": {"cell": {"a": 8.618, "c": 12.935}, "sites": [["Tl", "4c", 0, 0, 0], ["Tl", "16l", 0.1472, 0.6472, 0.1461], ["Se", "8h", 0.3421, 0.8421, 0], ["Br", "4a", 0, 0, 0.25]], "relaxed_in": "r²SCAN+rVV10", "starting_structure": "a calculated one from the Materials Project"}, "ground_state": {"method": "r²SCAN+rVV10", "program": "dft", "energy_above_hull_meV_per_atom": 0, "magnetic_order": "none"}, "notes_on_the_results": {"notes": ["The conductivity isn't settled, since the fitted force constants give imaginary phonons, among them one of 6i cm⁻¹ at the zone-boundary point q = (0, 0, 1) (in the Brillouin zone of I4/mcm), moving the atoms mostly along c, with 75% of its kinetic energy on Tl (60% on Tl1 and 14% on Tl2) and 25% on Br, which may be the fit's error or a real instability.", "With the imaginary modes simply left out, phono3py gives 0.42 W/(m K) at 300 K, as a mean over directions, with principal values from 0.40 to 0.46. That is by relaxation times and tunnelling, and without four-phonon scattering. It may be far off, and counts as no value. In our test in DFT, five real crystals with modes of up to 110i cm⁻¹ came out at 0.3 to 1.9 times their measured conductivities.", "Its harmonic spectrum, by frozen waves, leaves it unsettled whether any mode is imaginary. The lowest came out at 5i cm⁻¹ at the zone-boundary point q = (0, 0, 1).", "The remaining notes are on the crystal's structure and ground state.", "In r²SCAN+rVV10, a gap as narrow as this crystal's is often half the real one, or less."]}, "run_times": {"this_property": ["Drawing of randomly displaced supercells: 1 s on 4 vCPUs (AMD EPYC).", "r²SCAN+rVV10 single point, 72 runs: from 21 s (48 atoms, 12 k-points) to 2.1 min (80 atoms, 24 k-points) on 16 vCPUs, summing to 56 min.", "r²SCAN DFPT permittivity and Born charges with their ground state (16 atoms, 75 k-points, further k-points of its own for the field's response): 67 s on 16 vCPUs (AMD EPYC).", "phono3py, harmonic phonons, after a fit of force constants to given forces (16 atoms, 490 q-points): 51 s on 16 vCPUs (AMD EPYC).", "phono3py, phonon Boltzmann transport by relaxation times with three-phonon scattering, after a fit of force constants to given forces (16 atoms, 490 q-points): 2.0 min on 16 vCPUs (AMD EPYC).", "Together these used 16 vCPU-hours."]}}